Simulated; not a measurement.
{"formula": "RbYZnBr6", "space_group": "P312", "property": "Bader charges", "method": {"name": "r²SCAN+rVV10, with Bader's analysis of the density", "program": "our DFT code", "known_error": "In our tests on over 100 crystals, our DFT code's and VASP's mean charges of an element differed by 0.01 e in the median, and by about 0.3 e at most, in perchlorates, where our DFT code's match a calculation with all the electrons."}, "notes": ["A Bader charge is not an oxidation state: in a salt it's usually smaller, and in an alloy it also counts how the atoms share the space.", "Our own script averages the atoms' charges, and gives any maximum of the density on a bond between two like atoms of a non-metal or metalloid to those atoms.", "The remaining notes are on the crystal's structure and ground state.", "The gap of a halide in r²SCAN+rVV10 is typically 25 to 35% too narrow, by our tests."], "structure": {"cell": {"a": 7.001, "c": 7.406}, "sites": [["Rb", "1a", 0, 0, 0], ["Y", "1d", "1/3", "2/3", 0.5], ["Zn", "1f", "2/3", "1/3", 0.5], ["Br", "6l", 0.379, 0.018, 0.7103]], "relaxed_in": "r²SCAN+rVV10", "starting_structure": "a calculated one from the Alexandria database"}, "values": {"mean_charges_e": {"Rb": 0.87, "Y": 2.1, "Zn": 1.11, "Br": -0.68}, "mean_basin_volumes_Å3": {"Rb": 29.5, "Y": 14.7, "Zn": 11.6, "Br": 40.4}}, "ground_state": {"method": "r²SCAN+rVV10", "program": "our DFT code", "energy_above_hull_meV_per_atom": 55, "magnetic_order": "none"}, "notes_on_the_results": {"notes": ["The basins leave out 5% of the cell, where the density is under 0.001 electrons per bohr³."]}, "run_times": {"this_property": ["Our DFT code, r²SCAN+rVV10 single point with Bader charges (9 atoms, 150 k-points): 35 s on 4 vCPUs (Intel Xeon)."]}}